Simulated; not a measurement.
{"formula": "YAgSn", "space_group": "P6_3mc", "property": "plasma frequency and Fermi velocity", "method": {"name": "r²SCAN", "program": "The DFT code and BoltzTraP2 26.3.1", "known_error": "In our tests on 28 metals, its plasma frequencies missed the measured ones by 13% in the median and were mostly too high, most of all in the magnets Fe and FeSn, at 1.7 and 2.6 times the measured."}, "notes": ["BoltzTraP2 interpolated the bands from 308 irreducible k-points. The sums over the Fermi surface are at 300 K, without spin–orbit coupling. The plasma frequency is Drude's, unscreened. All electrons are taken to have one mean free path λ, which isn't calculated. Correlations that make electrons heavier are left out."], "caution": "The crystal's structure or ground state is in some doubt; see the notes after the results.", "values": {"plasma_frequency_eV": 1.8, "rms_fermi_velocity_1e5_m_per_s": 4.93, "resistivity_times_mean_free_path_1e-16_ohm_m2": 83.6, "lowest_plasma_frequency_eV": 1.23, "highest_plasma_frequency_eV": 2.02, "resistivity_times_mean_free_path_along_best_axis_1e-16_ohm_m2": 68.7, "resistivity_times_mean_free_path_along_worst_axis_1e-16_ohm_m2": 148}, "structure": {"cell": {"a": 4.705, "c": 7.446}, "sites": [["Y", "2a", 0, 0, 0], ["Ag", "2b", "1/3", "2/3", 0.186], ["Sn", "2b", "1/3", "2/3", 0.7809]], "relaxed_in": "r²SCAN", "starting_structure": "a calculated one from the Materials Project"}, "ground_state": {"method": "r²SCAN", "program": "dft", "energy_above_hull_meV_per_atom": 0, "magnetic_order": "none"}, "notes_on_the_results": {"notes": ["The plasma frequency is 2.02 eV in the ab plane and 1.23 along c, with a root mean square of 1.80.", "The resistivity times λ is 68.7 × 10⁻¹⁶ Ω m² in the ab plane and 148 along c, with a harmonic mean of 83.6.", "The remaining notes are on the crystal's structure and ground state.", "Learned potentials relaxed some other structures of this formula and put them higher, and DFT didn't calculate them, so one may still be lower."]}, "run_times": {"this_property": ["r²SCAN single point with band energies, 2 runs (6 atoms, 486 k-points): 31 s (bands at 56 k-points) and 43 s (bands at 120 k-points) on 4 vCPUs (AMD EPYC).", "r²SCAN single point with band energies, 3 runs (6 atoms, 486 k-points): from 17 s (bands at 308 k-points) to 28 s (bands at 320 k-points) on 16 vCPUs, summing to 69 s.", "BoltzTraP2, band interpolation and Boltzmann transport, 3 runs (6 atoms, 4 bands): from 3 s (120 irreducible k-points) to 4 s (308 irreducible k-points) on 4 vCPUs (Intel Xeon), summing to 11 s.", "Together these used 24 vCPU-minutes."]}}